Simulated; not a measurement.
{"formula": "Tl2MnZr2S6", "space_group": "C2/m", "property": "Bader charges", "method": {"name": "r²SCAN+rVV10, with Bader's analysis of the density", "program": "our DFT code", "known_error": "In our tests on over 100 crystals, our DFT code's and VASP's mean charges of an element differed by 0.01 e in the median, and by about 0.3 e at most, in perchlorates, where our DFT code's match a calculation with all the electrons."}, "notes": ["A Bader charge is not an oxidation state: in a salt it's usually smaller, and in an alloy it also counts how the atoms share the space.", "Our own script averages the atoms' charges, and gives any maximum of the density on a bond between two like atoms of a non-metal or metalloid to those atoms.", "The values leave out spin–orbit coupling.", "The remaining notes are on the crystal's structure and ground state.", "Without a U, the gap in r²SCAN+rVV10 of a compound with moments on an open d shell can be several times too narrow.", "r²SCAN+rVV10 can choose the wrong magnetic order, or give one to a crystal that really has none."], "values": {"mean_charges_e": {"Tl": 0.66, "Mn": 1.29, "Zr": 2.19, "S": -1.17}, "mean_basin_volumes_Å3": {"Tl": 29.6, "Mn": 11.5, "Zr": 12.4, "S": 27.9}}, "structure": {"cell": {"a": 6.421, "b": 11.115, "c": 7.802, "beta": 105.65}, "sites": [["Tl", "4g", 0, 0.1653, 0], ["Mn", "2c", 0, 0, 0.5], ["Zr", "4h", 0, 0.3331, 0.5], ["S", "4i", 0.274, 0, 0.3095], ["S", "8j", 0.2324, 0.1684, 0.6921]], "relaxed_in": "r²SCAN+rVV10", "starting_structure": "a calculated one from the Alexandria database"}, "ground_state": {"method": "r²SCAN+rVV10", "program": "our DFT code", "energy_above_hull_meV_per_atom": 2, "magnetic_order": "antiferromagnetic"}, "run_times": {"this_property": ["Our DFT code, r²SCAN+rVV10 single point with Bader charges (22 atoms, 90 k-points, spin-polarised): 62 s on 16 vCPUs (Intel Xeon)."]}}